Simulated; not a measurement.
{"formula": "Cs2KPaS4", "space_group": "P2/m", "property": "band gap under pressure", "method": {"name": "r²SCAN+rVV10, from cells of slightly less and more volume with the shape and atoms relaxed, at 0 K", "program": "dft", "known_error": "In our tests of r²SCAN on nine mostly stiff crystals without moments, the gap's dE/d ln V was on average 1.0 eV from the measured one and its dE/dP 7 meV per GPa, though a soft crystal's error per GPa can be many times that."}, "notes": ["The slopes leave out spin–orbit coupling, which can change them.", "The remaining notes are on the crystal's structure and ground state.", "Few compounds of Pa have been made, so a missing competing phase is likelier than usual.", "The gap in r²SCAN+rVV10 is typically 20 to 30% too narrow, by our tests.", "With spin–orbit coupling a gap in r²SCAN+rVV10 is usually too narrow, so it needn't be nearer the real one than the gap without."], "caution": "Some of these results are doubtful; see the notes after them.", "values": {"gap_slope_with_pressure_meV_per_GPa": 19.0, "gap_slope_with_log_volume_eV": -0.6, "least_direct_gap_slope_with_log_volume_eV": -0.67, "hydrostatic_bulk_modulus_GPa": 31.4}, "structure": {"cell": {"a": 7.636, "b": 4.221, "c": 8.289, "beta": 107.1}, "sites": [["Cs", "1a", 0, 0, 0], ["Cs", "1e", 0.5, 0.5, 0], ["K", "1f", 0, 0.5, 0.5], ["Pa", "1g", 0.5, 0, 0.5], ["S", "2m", 0.2877, 0, 0.6868], ["S", "2n", 0.3057, 0.5, 0.3176]], "relaxed_in": "r²SCAN+rVV10", "starting_structure": "a calculated one from the Alexandria database"}, "ground_state": {"method": "r²SCAN+rVV10", "program": "dft", "energy_above_hull_meV_per_atom": 0, "band_gap_eV": 1.8, "band_gap_with_spin_orbit_eV": 1.55, "magnetic_order": "none"}, "notes_on_the_results": {"notes": ["With 2% less and more volume (steps of 0.02 in ln V), and the shape and atoms relaxed, the pressure changes by +0.66 and −0.60 GPa, which is a bulk modulus of 31.4 GPa. Each 1% of volume changes a by 0.48%, b by 0.27% and c by 0.29%, and the angles too.", "The r²SCAN+rVV10 gap changes by +8 meV when squeezed and by −15 meV when stretched, so dE/d ln V is −0.60 eV and dE/dP is 19.0 meV per GPa. The two sides differ, so that slope is rough.", "The least direct gap changes by +13 meV when squeezed and by −14 meV when stretched, so its dE/d ln V is −0.67 eV and its dE/dP is 21.4 meV per GPa.", "A slope of under 1 eV in the volume is within the method's error, so even its sign is unsure."]}, "run_times": {"this_property": ["r²SCAN+rVV10 relaxation in a fixed cell, 9 runs (8 atoms, 144 k-points): from 11 s (2 steps) to 26 s (4 steps) on 16 vCPUs (Intel Xeon), summing to 2.4 min.", "r²SCAN+rVV10 single point with band energies, 3 runs (8 atoms, 36 k-points, bands at 62 k-points): 15 to 21 s each on 4 vCPUs (Intel Xeon), summing to 57 s.", "Together these used 43 vCPU-minutes."]}}